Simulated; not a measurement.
{"formula": "C20H26Cl4F2N8P4", "space_group": "P-1", "property": "Bader charges", "method": {"name": "r²SCAN+rVV10, with Bader's analysis of the density", "program": "our DFT code", "known_error": "In our tests on over 100 crystals, our DFT code's and VASP's mean charges of an element differed by 0.01 e in the median, and by about 0.3 e at most, in perchlorates, where our DFT code's match a calculation with all the electrons."}, "notes": ["Sites are numbered by element in the order of the structure's list, and are given only where an element's atoms differ by 0.05 e or more.", "A Bader charge is not an oxidation state: in a salt it's usually smaller, and in an alloy it also counts how the atoms share the space.", "Our own script averages the atoms' charges, and gives any maximum of the density on a bond between two like atoms of a non-metal or metalloid to those atoms.", "The remaining notes are on the crystal's structure and ground state.", "In a crystal of molecules, the gap in r²SCAN+rVV10 was typically 35 to 45% narrower than by G₀W₀ in our tests."], "values": {"mean_charges_e": {"C": 0.18, "H": 0.05, "P": 3.5, "N": -1.87, "Cl": -0.63, "F": -0.7}, "charges_of_unlike_sites_e": {"C1": 0.35, "C2": 0.37, "C3": 0.35, "C4": 0.01, "C5": -0.03, "C6": 0.43, "C7": -0.02, "C8": 0.01, "C9": 0.39, "C10": -0.03, "H1": 0.05, "H2": 0.03, "H3": 0.02, "H4": 0.07, "H5": 0.0, "H6": 0.05, "H7": 0.06, "H8": 0.01, "H9": 0.05, "H10": 0.08, "H11": 0.06, "H12": 0.08, "H13": 0.05, "P1": 3.67, "P2": 3.32, "N1": -1.55, "N2": -1.61, "N3": -2.19, "N4": -2.15}, "mean_basin_volumes_Å3": {"C": 9.5, "H": 6.5, "P": 4.0, "N": 15.3, "Cl": 31.7, "F": 16.1}}, "structure": {"cell": {"a": 8.459, "b": 9.108, "c": 9.359, "alpha": 74.62, "beta": 71.58, "gamma": 87.51}, "sites": [["C", "2i", 0.0749, 0.2441, 0.264], ["C", "2i", 0.1223, 0.3805, 0.1205], ["C", "2i", 0.149, 0.9728, 0.3276], ["C", "2i", 0.1783, 0.4316, 0.5974], ["C", "2i", 0.2199, 0.4031, 0.7345], ["C", "2i", 0.2516, 0.5584, 0.4782], ["C", "2i", 0.3299, 0.5011, 0.7519], ["C", "2i", 0.361, 0.659, 0.4908], ["C", "2i", 0.3876, 0.4689, 0.8942], ["C", "2i", 0.3985, 0.63, 0.6295], ["H", "2i", 0.0601, 0.7781, 0.6885], ["H", "2i", 0.0197, 0.9295, 0.3826], ["H", "2i", 0.0351, 0.3867, 0.0543], ["H", "2i", 0.0926, 0.356, 0.583], ["H", "2i", 0.1206, 0.2639, 0.3556], ["H", "2i", 0.1213, 0.487, 0.1533], ["H", "2i", 0.1692, 0.301, 0.8271], ["H", "2i", 0.2002, -0.0132, 0.4177], ["H", "2i", 0.2194, 0.8877, 0.2736], ["H", "2i", 0.4186, 0.7551, 0.3929], ["H", "2i", 0.3917, 0.5754, 0.9263], ["H", "2i", 0.4844, 0.707, 0.6423], ["H", "2i", 0.4832, 0.5665, 0.1384], ["P", "2i", 0.3383, 0.1744, 0.0733], ["P", "2i", 0.3643, 0.9571, 0.8773], ["N", "2i", 0.1564, 0.1148, 0.2093], ["N", "2i", 0.2912, 0.3536, 0.0297], ["N", "2i", 0.3768, 0.1028, 0.9288], ["N", "2i", 0.4898, 0.155, 0.1452], ["Cl", "2i", 0.1485, 0.8315, 0.013], ["Cl", "2i", 0.3198, 0.023, 0.668], ["F", "2i", 0.2172, 0.5847, 0.3413]], "relaxed_in": "r²SCAN+rVV10", "starting_structure": "a measured one from the Crystallography Open Database"}, "ground_state": {"method": "r²SCAN+rVV10", "program": "our DFT code", "energy_above_hull_meV_per_atom": 226, "magnetic_order": "none"}, "notes_on_the_results": {"notes": ["The remaining notes are on the crystal's structure and ground state.", "Its volume ends 5% smaller than in the measured structure from which it began. The calculation leaves out thermal and zero-point expansion."]}, "run_times": {"this_property": ["Our DFT code, r²SCAN+rVV10 single point with Bader charges (64 atoms, 64 k-points): 59 s on 16 vCPUs (AMD EPYC)."]}}